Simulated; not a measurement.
{"material": "amorphous H₄₆Si₃₀N₁₄O₁₀ at 1.978 g/cm³", "nominal_atomic_percent": {"H": 46.0, "N": 14.0, "O": 10.0, "Si": 30.0}, "how_its_cells_were_made": "Learned potentials (NEPs) cooled 6 melts of about 150 atoms (starting temperature 2900 to 3500 K) at 6.4 to 31 K/ps, at the stated density. Of several coolings of each, the amorphous one of lowest energy was annealed by the learned potential PET-MAD. The amorphous ones were 6 from the NEP fitted to PBEsol. VASP, in r²SCAN+rVV10 without spin, then relaxed each glass's atoms at 0 K. Springs hindered gas molecules from forming while it was hot, and O from bonding to C or H. The density is an input. So fast a quench leaves far more dangling bonds than a real film has, and the composition may really crystallise or unmix.", "remarks": ["Some of these results are doubtful; see the notes after them."], "cells": 6, "density": {"method": "It's an input.", "g_per_cm3": 1.98}, "pressure": {"method": "The static pressure at that density, in r²SCAN+rVV10 by our DFT code.", "known_error": "It was within 1.5 GPa of VASP's in 19 films. It depends on the quench, and isn't a prediction of a deposited film's stress.", "gpa": 3.6}, "thermal_conductivity": {"method": "Calculated by the harmonic theory of Allen and Feldman, in r²SCAN+rVV10 without spin, by our plane-wave PAW DFT code. That relaxed each cell's atoms again at its volume, to 0.003 eV/Å, and found its force constants by perturbation theory, at 500 eV and the k-point (¼, ¼, ¼). They were interpolated to 4×4×4 wavevectors, with the long-ranged forces of the Born charges. A mode's diffusivity sums its couplings to the others by the heat flux, and we gave that sum's delta function a Gaussian's standard deviation of 1.6 meV, which is four spacings of the lower half of the modes. The modes have Bose–Einstein statistics, and the structure is frozen at every temperature. Anharmonicity, the long free paths of sound waves, any electrons' heat and a film's interfaces are left out.", "known_error": "It failed its check, and can read far too low. For 17 films of silicon nitride, silicon and carbon at room temperature, it gave a median 0.7 of the measured value, and 0.4 to 1.0 for eight in ten. It told them apart no better than one constant does. Hydrogenated silicon came out at a third of the measured value, and a bulk diamond-like carbon at under a tenth. Three carbon films read 0.8 to 1.5 at room temperature, and 0.4 to 0.9 at 100 K.", "numerical_tests": "In tests on ten networks' cells, more k-points moved the value at 300 K by 1% or less, and the Born charges' forces by up to 3%. Twice the atoms raised silicon's by 11%. VASP's force constants, with our own sum, agreed within about 1% in one cell.", "cautions": ["Some of these results are doubtful; see the notes after them."], "at_300_k_w_per_m_k": 0.55, "its_standard_error_over_the_cells": 0.01, "by_cell_at_300_k_w_per_m_k": {"1": 0.567, "2": 0.551, "3": 0.545, "4": 0.588, "5": 0.536, "6": 0.512}, "thermal_diffusivity_at_300_k_mm2_per_s": 0.298, "by_temperature_w_per_m_k": {"100 K": 0.297, "150 K": 0.388, "200 K": 0.453, "250 K": 0.506, "300 K": 0.55, "400 K": 0.617, "500 K": 0.662, "600 K": 0.692}, "notes_on_the_results": {"cautions": ["In cells 3 and 4, some interpolated modes away from Γ are imaginary, and are left out.", "In cell 4, halving or doubling the Gaussian changes the value at 100 K by 14%."]}}, "minimum_thermal_conductivity": {"method": "Cahill and Pohl's formula, for comparison, with the speeds of sound from Voigt's averages of VASP's r²SCAN+rVV10 elastic constants. For those a learned potential proposed how the ions follow a strain.", "known_error": "For 17 films, the value at 300 K was a median 0.75 of the measured one, and 0.55 to 1.5 for eight in ten. It told them apart no better than one constant does.", "longitudinal_and_transverse_speeds_km_per_s": [5.57, 2.95], "at_300_k_w_per_m_k": 1.1, "at_high_temperature_w_per_m_k": 1.3}, "thermodynamics": {"method": "Our harmonic sums over the same r²SCAN+rVV10 modes of our DFT code, at constant volume.", "known_error": "They weren't checked against measurements. They leave out anharmonicity, expansion, the glass transition and the configurational entropy.", "heat_capacity_j_per_g_k": {"100 K": 0.315, "150 K": 0.485, "200 K": 0.644, "250 K": 0.795, "300 K": 0.931, "400 K": 1.15, "500 K": 1.31, "600 K": 1.43}, "vibrational_entropy_at_300_k_j_per_k_and_mole_of_atoms": 10.6, "zero_point_energy_mev_per_atom": 158.0}, "vibrations": {"method": "Our sums over the same harmonic r²SCAN+rVV10 modes and Allen–Feldman diffusivities of our DFT code, with the cells pooled. A participation ratio is 1 where all atoms share a mode's energy equally.", "known_error": "They weren't checked against measurements. In four cells of various glasses, VASP's wavenumbers agreed within about 5 cm⁻¹ (root mean square). So small a cell describes the lowest band poorly, and overstates a localised mode's participation ratio.", "columns": ["per cent of the modes", "their mean diffusivity in mm²/s", "per cent of the conductivity at 300 K", "their mean participation ratio at Γ", "per cent of the infrared intensity at Γ, by the Born charges of every cell"], "by_wavenumber_per_cm": {"0 to 200": [14.0, 0.541, 53.1, 0.25, 0.3], "200 to 400": [15.9, 0.284, 27.8, 0.28, 2.5], "400 to 600": [10.7, 0.133, 6.7, 0.19, 4.7], "600 to 800": [13.9, 0.11, 4.7, 0.17, 16.9], "800 to 1000": [21.1, 0.162, 6.2, 0.21, 47.8], "1000 to 1200": [8.9, 0.138, 1.5, 0.13, 13.6], "1200 to 1400": [0.1, 0.005, 0.0, 0.01, 0.3], "1800 to 2000": [0.1, 0.003, 0.0, 0.01, 0.3], "2000 to 2200": [1.4, 0.003, 0.0, 0.01, 1.8], "2200 to 2400": [13.3, 0.01, 0.0, 0.02, 11.3], "2400 to 2600": [0.4, 0.0, 0.0, 0.01, 0.2]}}, "dielectric_response": {"method": "Perturbation theory in r²SCAN+rVV10 by our DFT code, on a shifted 2×2×2 mesh, with the ions' part from the harmonic modes at Γ. One soft mode can dominate that part in a cell, so these are medians over every cell.", "known_error": "These weren't checked against measurements, and defect levels in a quenched cell's gap can inflate them. In 16 cells the electronic constant was a median 7% above that of a method in VASP, and the static one 11%.", "electronic_dielectric_constant": 3.45, "static_dielectric_constant": 5.43, "mean_born_charges_e": {"H": -0.42, "N": -2.31, "O": -1.93, "Si": 2.35}}, "notes_on_the_results": {"remarks": ["The cells together hold free molecules, which a real film might lose: 1 H6Si2."]}, "run_times": ["r²SCAN+rVV10 relaxation, perturbation theory with a field and Allen–Feldman sums in our DFT code, 6 runs (150 atoms): 1,753 to 2,169 s each on 16 vCPUs (AMD EPYC)."]}